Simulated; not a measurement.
{"formula": "Y2ScGe2", "space_group": "P4/mbm", "property": "magnetic moments under pressure", "method": {"name": "r²SCAN, from cells of slightly less and more volume with the shape and atoms relaxed, at 0 K", "program": "dft", "known_error": "In our tests of r²SCAN on three strongly magnetic metals, the net moment's fall with pressure was within 12% of the measured one in two of them, but three times too small in YFe₂, and in 29 crystals whose d ln m/d ln V was 1 or more, another meta-GGA found no magnetic order in half, and typically differed by a factor of two in the rest."}, "caution": "Some of these results are doubtful; see the notes after them.", "values": {"log_moment_slope_with_log_volume": 0.7, "hydrostatic_bulk_modulus_GPa": 82.5}, "structure": {"cell": {"a": 7.336, "c": 4.261}, "sites": [["Y", "4g", 0.1737, 0.6737, 0], ["Sc", "2b", 0, 0, 0.5], ["Ge", "4h", 0.3724, 0.8724, 0.5]], "relaxed_in": "r²SCAN", "starting_structure": "a calculated one from the Alexandria database"}, "ground_state": {"method": "r²SCAN", "program": "dft", "energy_above_hull_meV_per_atom": 36, "magnetic_order": "ferromagnetic"}, "notes_on_the_results": {"notes": ["With 2% less and more volume (steps of 0.02 in ln V), and the shape and atoms relaxed, in the same magnetic order, the pressure changes by +1.72 and −1.58 GPa, which is a bulk modulus of 82.5 GPa. Each 1% of volume changes a by 0.33% and c by 0.35%.", "The integral of the spin density's size, which is 0.12 μB per atom, changes by −1.46% when squeezed and by +1.33% when stretched, so d ln m/d ln V is 0.70. The net moment changes by −0.008 and +0.007 μB per formula unit.", "Its elastic constants didn't settle whether the structure is mechanically stable, and these results are for it with its symmetry kept.", "The remaining notes are on the crystal's structure and ground state.", "DFT often gives a metal weak moments that the real one lacks, so this one's may not be real."]}, "run_times": {"this_property": ["r²SCAN relaxation in a fixed cell, 5 runs (10 atoms, 384 k-points, spin-polarised): from 18 s (1 step) to 23 s (2 steps) on 16 vCPUs (AMD EPYC), summing to 1.7 min."]}}